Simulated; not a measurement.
{"material": "amorphous Sc₂O₃ on monolayer MoTe₂", "family": "amorphous insulators on monolayer channels", "design": {"channel": "MoTe2", "host": "Sc", "guest": null, "share": 0.3, "nitrogen": 0}, "what": "one periodic stack of amorphous Sc₂O₃ and monolayer MoTe₂, with two interfaces", "formula": "Mo12Sc58H8O91Te24", "method": "A stack is periodic, with one perfect trigonal prismatic sheet of 12 formula units between the two faces of a film of the insulator. The film was melted and quenched alone by the learned potential PET-MAD, with every mass set to 25 u, and four hydrogens on each face, which extra anions balance (two H₂O in an oxide). Restraints kept it within 21 Å, the anions apart, and each hydrogen on an anion near its face. That potential, with D3's dispersion, laid the sheet on the film and set the stack's height. Then r²SCAN+rVV10 relaxed its atoms for up to about eight steps at Γ, and r²SCAN at one other k-point lined up the sheet and the film's middle by the potentials at their atoms. The insulator's edges are medians over 6 cells of the glass alone, which PET-MAD quenched and r²SCAN relaxed. They are from PBE0 with 1/ε∞ of exact exchange, in one snapshot of PET-MAD's zero-point and 300 K vibrations. The sheet is cut from the 2H crystal, as r²SCAN+rVV10 relaxes that. Its edges are the free sheet's in HSE06, each moved as spin–orbit coupling moves r²SCAN's. The code is our DFT code, but for the crystal, the spin–orbit shifts and the glass's ε∞, which are VASP's.", "check_against_measurements": {"summary": "This method failed its check, against 20 barriers for holes by photoemission on MoS₂ and WS₂ of one or more layers. A change of insulator was 1.31 eV off (root mean square), where 0.5 was allowed and predicting no change gives 1.28. The values were 1.0 eV off, and the worst, one each of TiO₂ and ZnO, 2.5 eV. Three changes of channel on silica were 0.95 eV off, against 0.57. Six conduction edges by internal photoemission were from 0.4 eV too low to 1.4 eV too high. These figures are from before hydrogen was tethered to the anions in the melt. The channel's gap, which the barrier for electrons subtracts, is unchecked, as are the density, the permittivity and the bonds.", "properties": {}}, "caveats": ["The barriers rest on the dipoles of the film's faces, which the potential and the assumed amount of hydrogen set, and the standard errors leave that out. The potential feels no long-range field, and nothing keeps a film unpolarised. So a stack's barriers are for the film's middle, between faces whose own can differ by 2 eV. An insulator that is grown on a sheet may meet it quite differently, and its screening of the sheet's gap isn't included.", "A stack has a gap if r²SCAN gives it over 0.3 eV at its one k-point. The others are averaged in, and the mean is unsound if they are the majority.", "By our own rule, a cell is partly crystallised if its cations' strongest Bragg peak is over half a perfect crystal's. Glassy ones have 0.15 to 0.4 of it, and some lie between.", "The hybrid's gaps of these glasses can miss those of real films by about 2 eV either way. Silica's is 9.9 eV against a measured 8.9 (Afanas'ev and Stesmans, 2000).", "The quick quench leaves defects in some films, such as molecules of water, or silicon with under four anions."], "this_stack": {"electron_barrier_ev": 2.24, "hole_barrier_ev": 2.164, "r2scan_gap_at_one_k_point_ev": 1.509}, "mean_of_all_stacks": {"electron_barrier_ev": 2.34, "hole_barrier_ev": 2.064, "percent_with_a_gap": 100.0}, "partly_crystallised": false, "strongest_bragg_peak_of_the_cations": 0.304, "closest_pair_across_without_hydrogen": {"atoms": "Te–O", "angstrom": 2.92}, "hydrogens_on_no_anion": 0, "oxygens_with_two_or_more_hydrogens": 0, "quench_ps": 15.3, "structure_from_learned_potential": {"lattice_angstrom": [[12.271, 0.0, 0.0], [-6.135, 10.627, 0.0], [0.0, 0.0, 23.475]], "sites_fractional": [["Mo", 0.1583, 0.6778, 0.0872], ["Te", 0.8258, 0.3454, 0.0095], ["Te", 0.8262, 0.3452, 0.1611], ["Mo", 0.3211, 0.0093, 0.0844], ["Te", 0.9933, 0.6774, 0.0093], ["Te", 0.9918, 0.6792, 0.1633], ["Mo", 0.159, 0.1787, 0.085], ["Te", 0.8234, 0.8421, 0.0092], ["Te", 0.8275, 0.8472, 0.1625], ["Mo", 0.325, 0.5112, 0.0877], ["Te", 0.9919, 0.1785, 0.0086], ["Te", 0.9913, 0.1769, 0.1616], ["Mo", 0.4903, 0.8446, 0.0868], ["Te", 0.1608, 0.5132, 0.0101], ["Te", 0.1577, 0.5107, 0.1641], ["Mo", 0.4914, 0.3475, 0.085], ["Te", 0.1562, 0.0104, 0.008], ["Te", 0.1569, 0.0113, 0.1616], ["Mo", 0.6593, 0.6782, 0.0876], ["Te", 0.3261, 0.3467, 0.009], ["Te", 0.3246, 0.3436, 0.1631], ["Mo", 0.8257, 0.0109, 0.0846], ["Te", 0.4931, 0.679, 0.0128], ["Te", 0.4923, 0.6797, 0.1643], ["Mo", 0.6573, 0.1777, 0.0848], ["Te", 0.3237, 0.8426, 0.0099], ["Te", 0.3255, 0.8471, 0.163], ["Mo", 0.8259, 0.5129, 0.086], ["Te", 0.4906, 0.178, 0.0084], ["Te", 0.485, 0.1774, 0.1585], ["Mo", 0.9916, 0.8441, 0.0853], ["Te", 0.6597, 0.5133, 0.0095], ["Te", 0.658, 0.5102, 0.1633], ["Mo", 0.9935, 0.3455, 0.0857], ["Te", 0.6565, 0.0097, 0.0091], ["Te", 0.6593, 0.0103, 0.1602], ["Sc", 0.5118, 0.3792, 0.334], ["O", 0.9613, 0.7557, 0.4894], ["O", 0.7905, 0.7097, 0.4017], ["O", 0.9363, 0.8726, 0.5867], ["Sc", 0.0738, 0.4911, 0.3547], ["O", 0.66, 0.5555, 0.7873], ["O", 0.0377, 0.6405, 0.3614], ["O", 0.9971, 0.5921, 0.5576], ["O", 0.4067, 0.8528, 0.7056], ["O", 0.0371, 0.8268, 0.8371], ["Sc", 0.6962, 0.1705, 0.7597], ["Sc", 0.6801, 0.2586, 0.3345], ["Sc", 0.1697, 0.7744, 0.8318], ["O", 0.0484, 0.4734, 0.4402], ["O", 0.0801, 0.0993, 0.6458], ["Sc", 0.5471, 0.6392, 0.808], ["O", 0.8906, 0.1615, 0.7252], ["O", 0.0116, 0.0663, 0.3104], ["O", 0.1575, 0.4667, 0.5471], ["Sc", 0.4371, 0.4527, 0.4742], ["O", 0.7235, 0.7982, 0.3074], ["O", 0.3077, 0.5758, 0.6333], ["O", 0.8423, 0.2684, 0.607], ["Sc", 0.4746, 0.6522, 0.5835], ["O", 0.7818, 0.3232, 0.5115], ["Sc", 0.9416, 0.1809, 0.3436], ["O", 0.5579, 0.6396, 0.4674], ["Sc", 0.9815, 0.9086, 0.6729], ["O", 0.4768, 0.0522, 0.5279], ["O", 0.4875, 0.8646, 0.289], ["Sc", 0.9114, 0.8873, 0.3495], ["O", 0.392, 0.2267, 0.6127], ["O", 0.8048, 0.0935, 0.2816], ["O", 0.1023, 0.3442, 0.3296], ["O", 0.6387, 0.1327, 0.6784], ["O", 0.9407, 0.921, 0.7631], ["O", 0.3117, 0.0827, 0.4433], ["O", 0.663, 0.6877, 0.5903], ["Sc", 0.0766, 0.7964, 0.5652], ["Sc", 0.0689, 0.0676, 0.5547], ["Sc", 0.3867, 0.7698, 0.3609], ["O", 0.8993, 0.5903, 0.7745], ["O", 0.2652, 0.0018, 0.2832], ["Sc", 0.1294, 0.9364, 0.458], ["Sc", 0.1526, 0.5906, 0.6005], ["O", 0.3509, 0.2354, 0.7605], ["Sc", 0.1251, 0.3574, 0.4799], ["O", 0.0223, 0.0181, 0.4704], ["O", 0.4784, 0.1901, 0.3353], ["O", 0.3773, 0.4484, 0.8057], ["Sc", 0.8463, 0.7313, 0.7904], ["Sc", 0.0211, 0.6258, 0.4627], ["O", 0.2827, 0.4208, 0.4335], ["Sc", 0.2605, 0.1534, 0.6775], ["Sc", 0.0321, 0.5199, 0.779], ["O", 0.262, 0.5889, 0.3482], ["O", 0.9568, 0.2255, 0.4394], ["O", 0.8277, 0.9951, 0.3817], ["O", 0.6591, 0.2525, 0.4205], ["O", 0.4576, 0.7723, 0.537], ["O", 0.0551, 0.5367, 0.6762], ["Sc", 0.8602, 0.325, 0.4373], ["O", 0.1026, 0.9368, 0.3739], ["O", 0.2732, 0.3331, 0.6843], ["O", 0.4171, 0.4699, 0.5633], ["O", 0.6421, 0.9697, 0.755], ["Sc", 0.8063, 0.9667, 0.7534], ["O", 0.6282, 0.1539, 0.26], ["Sc", 0.6624, 0.6639, 0.675], ["Sc", 0.5752, 0.8252, 0.4696], ["O", 0.4041, 0.6976, 0.7905], ["O", 0.6939, 0.0101, 0.5999], ["Sc", 0.2682, 0.538, 0.8356], ["Sc", 0.5416, 0.4064, 0.5842], ["Sc", 0.2707, 0.2758, 0.8351], ["O", 0.2041, 0.3714, 0.8857], ["O", 0.3037, 0.8683, 0.3496], ["O", 0.5487, 0.7681, 0.6537], ["Sc", 0.4565, 0.8938, 0.7957], ["O", 0.8216, 0.4705, 0.6642], ["Sc", 0.3511, 0.8546, 0.5212], ["O", 0.1349, 0.7131, 0.7491], ["Sc", 0.899, 0.1389, 0.6326], ["O", 0.4827, 0.3207, 0.5042], ["Sc", 0.437, 0.414, 0.729], ["Sc", 0.9127, 0.3597, 0.6788], ["Sc", 0.971, 0.6455, 0.6922], ["Sc", 0.6075, 0.6533, 0.3779], ["O", 0.5934, 0.2749, 0.7478], ["O", 0.7506, 0.8564, 0.4978], ["O", 0.5501, 0.0833, 0.8139], ["Sc", 0.7273, 0.4571, 0.7427], ["O", 0.0551, 0.3148, 0.6512], ["O", 0.1807, 0.7936, 0.4829], ["Sc", 0.0974, 0.276, 0.7298], ["O", 0.1396, 0.436, 0.7694], ["Sc", 0.2879, 0.4291, 0.3469], ["Sc", 0.2493, 0.8799, 0.7013], ["O", 0.3166, 0.2785, 0.3396], ["O", 0.3032, 0.9311, 0.7877], ["O", 0.5857, 0.4593, 0.6714], ["Sc", 0.8144, 0.4413, 0.576], ["O", 0.1551, 0.9848, 0.7196], ["Sc", 0.2902, 0.1094, 0.3557], ["Sc", 0.7768, 0.7012, 0.4935], ["Sc", 0.5403, 0.219, 0.6642], ["O", 0.4794, 0.5274, 0.3237], ["Sc", 0.1317, 0.8309, 0.3195], ["O", 0.8725, 0.3213, 0.3502], ["Sc", 0.5501, 0.0604, 0.4375], ["Sc", 0.2236, 0.38, 0.6031], ["Sc", 0.6616, 0.3945, 0.4638], ["O", 0.5668, 0.4576, 0.4119], ["Sc", 0.5879, 0.9468, 0.6707], ["O", 0.628, 0.2916, 0.5908], ["Sc", 0.8679, 0.0408, 0.4663], ["O", 0.0749, 0.8054, 0.6517], ["O", 0.2414, 0.7793, 0.5926], ["Sc", 0.4402, 0.0056, 0.2981], ["O", 0.1333, 0.5929, 0.8483], ["O", 0.6868, 0.0486, 0.479], ["Sc", 0.1088, 0.9953, 0.7984], ["O", 0.8408, 0.5079, 0.4317], ["O", 0.8121, 0.9305, 0.6708], ["O", 0.7141, 0.7942, 0.7986], ["O", 0.1907, 0.9932, 0.5463], ["O", 0.3832, 0.0731, 0.6942], ["Sc", 0.3908, 0.6766, 0.7037], ["O", 0.598, 0.0537, 0.3573], ["O", 0.1127, 0.1698, 0.7957], ["Sc", 0.8498, 0.5986, 0.3542], ["O", 0.4434, 0.6252, 0.8837], ["O", 0.289, 0.1169, 0.8559], ["O", 0.8387, 0.7126, 0.7008], ["O", 0.9074, 0.0747, 0.5557], ["O", 0.1721, 0.2574, 0.5373], ["Sc", 0.772, 0.8866, 0.5839], ["O", 0.5027, 0.6002, 0.7222], ["Sc", 0.6619, 0.9359, 0.325], ["O", 0.8488, 0.3555, 0.7606], ["O", 0.9374, 0.7599, 0.3048], ["Sc", 0.371, 0.1375, 0.5263], ["O", 0.3494, 0.8338, 0.8712], ["O", 0.5618, 0.7893, 0.3843], ["O", 0.7149, 0.5185, 0.5342], ["O", 0.7024, 0.4366, 0.319], ["Sc", 0.4199, 0.1222, 0.7832], ["Sc", 0.6838, 0.1528, 0.5582], ["O", 0.4372, 0.8686, 0.4431], ["H", 0.0824, 0.0973, 0.285], ["H", 0.759, 0.1329, 0.2659], ["H", 0.6362, 0.2038, 0.2271], ["H", 0.7243, 0.7629, 0.271], ["H", 0.3629, 0.7778, 0.8951], ["H", 0.4434, 0.5732, 0.9144], ["H", 0.1212, 0.329, 0.9022], ["H", 0.2909, 0.0807, 0.8921]]}, "structure_after_r2scan": {"lattice_angstrom": [[12.271, 0.0, 0.0], [-6.135, 10.627, 0.0], [0.0, 0.0, 23.475]], "sites_fractional": [["Mo", 0.1908, 0.7399, 0.0827], ["Te", 0.855, 0.4073, 0.0038], ["Te", 0.8527, 0.4036, 0.1593], ["Mo", 0.3486, 0.07, 0.082], ["Te", 0.0219, 0.7382, 0.0067], ["Te", 0.0215, 0.7392, 0.1582], ["Mo", 0.1906, 0.2404, 0.0814], ["Te", 0.8547, 0.9033, 0.0033], ["Te", 0.8552, 0.9076, 0.1592], ["Mo", 0.3524, 0.5708, 0.0826], ["Te", 0.0214, 0.2408, 0.006], ["Te", 0.02, 0.2381, 0.1568], ["Mo", 0.5203, 0.9084, 0.0812], ["Te", 0.1891, 0.574, 0.0053], ["Te", 0.1869, 0.5719, 0.1598], ["Mo", 0.5218, 0.4132, 0.0817], ["Te", 0.1854, 0.0719, 0.0049], ["Te", 0.1857, 0.0732, 0.1597], ["Mo", 0.6915, 0.7406, 0.082], ["Te", 0.356, 0.4077, 0.0052], ["Te", 0.3535, 0.4064, 0.1598], ["Mo", 0.854, 0.0686, 0.0794], ["Te", 0.5219, 0.7409, 0.0072], ["Te", 0.5218, 0.7407, 0.1582], ["Mo", 0.6911, 0.2398, 0.0801], ["Te", 0.3527, 0.9073, 0.0052], ["Te", 0.3565, 0.9084, 0.1592], ["Mo", 0.852, 0.5694, 0.0823], ["Te", 0.5191, 0.2405, 0.0063], ["Te", 0.5197, 0.2429, 0.1536], ["Mo", 0.0203, 0.9074, 0.082], ["Te", 0.6893, 0.5745, 0.0046], ["Te", 0.6887, 0.5746, 0.1598], ["Mo", 0.0203, 0.4089, 0.0817], ["Te", 0.687, 0.0714, 0.0029], ["Te", 0.691, 0.0713, 0.1547], ["Sc", 0.5029, 0.3594, 0.3366], ["O", 0.9551, 0.7406, 0.4901], ["O", 0.7846, 0.6937, 0.4005], ["O", 0.9342, 0.8636, 0.5878], ["Sc", 0.0667, 0.4752, 0.355], ["O", 0.6556, 0.5442, 0.7911], ["O", 0.0292, 0.623, 0.362], ["O", 0.9886, 0.575, 0.559], ["O", 0.4004, 0.8463, 0.711], ["O", 0.0274, 0.8108, 0.8369], ["Sc", 0.6895, 0.1627, 0.7676], ["Sc", 0.6708, 0.237, 0.3348], ["Sc", 0.1605, 0.7591, 0.8331], ["O", 0.0408, 0.4574, 0.4408], ["O", 0.0735, 0.0869, 0.6464], ["Sc", 0.5379, 0.6218, 0.8068], ["O", 0.8908, 0.1512, 0.7217], ["O", 0.005, 0.0515, 0.3105], ["O", 0.1572, 0.4566, 0.5462], ["Sc", 0.4336, 0.4398, 0.4763], ["O", 0.7171, 0.7828, 0.3064], ["O", 0.3003, 0.5626, 0.636], ["O", 0.837, 0.2576, 0.6052], ["Sc", 0.4725, 0.6419, 0.5901], ["O", 0.7723, 0.3079, 0.5112], ["Sc", 0.9345, 0.1657, 0.344], ["O", 0.5582, 0.6259, 0.4667], ["Sc", 0.9779, 0.8959, 0.6736], ["O", 0.4698, 0.0329, 0.5276], ["O", 0.4786, 0.8487, 0.2896], ["Sc", 0.9048, 0.8712, 0.3484], ["O", 0.3788, 0.2044, 0.6113], ["O", 0.7942, 0.0794, 0.2825], ["O", 0.0953, 0.3285, 0.3311], ["O", 0.6468, 0.1362, 0.6845], ["O", 0.9343, 0.912, 0.7673], ["O", 0.3041, 0.0648, 0.4441], ["O", 0.6575, 0.6864, 0.6], ["Sc", 0.0719, 0.7808, 0.5661], ["Sc", 0.0655, 0.0546, 0.5546], ["Sc", 0.379, 0.7528, 0.3617], ["O", 0.8912, 0.5758, 0.7734], ["O", 0.2547, 0.9819, 0.2835], ["Sc", 0.1225, 0.919, 0.4587], ["Sc", 0.1419, 0.5699, 0.6027], ["O", 0.3453, 0.2242, 0.7609], ["Sc", 0.121, 0.345, 0.4793], ["O", 0.0173, 0.0034, 0.471], ["O", 0.4675, 0.1702, 0.3382], ["O", 0.3744, 0.4393, 0.8048], ["Sc", 0.8431, 0.717, 0.7897], ["Sc", 0.0141, 0.6095, 0.4638], ["O", 0.2809, 0.4094, 0.4344], ["Sc", 0.2552, 0.1407, 0.6782], ["Sc", 0.0277, 0.5062, 0.7778], ["O", 0.2543, 0.5719, 0.3492], ["O", 0.9506, 0.2104, 0.4391], ["O", 0.8207, 0.9787, 0.3816], ["O", 0.6515, 0.2343, 0.4209], ["O", 0.4586, 0.7578, 0.5388], ["O", 0.0418, 0.5178, 0.6796], ["Sc", 0.8534, 0.3094, 0.4376], ["O", 0.093, 0.9179, 0.3747], ["O", 0.2657, 0.3185, 0.6831], ["O", 0.4159, 0.4598, 0.5661], ["O", 0.6416, 0.9663, 0.759], ["Sc", 0.8081, 0.9657, 0.753], ["O", 0.6043, 0.1359, 0.2585], ["Sc", 0.6704, 0.7078, 0.6869], ["Sc", 0.5709, 0.808, 0.4699], ["O", 0.4019, 0.6858, 0.7917], ["O", 0.6919, 0.0021, 0.6042], ["Sc", 0.2629, 0.528, 0.8366], ["Sc", 0.5328, 0.3872, 0.5867], ["Sc", 0.2658, 0.2661, 0.8335], ["O", 0.2005, 0.3612, 0.8852], ["O", 0.2938, 0.8497, 0.3512], ["O", 0.5379, 0.7681, 0.6595], ["Sc", 0.4495, 0.8819, 0.7995], ["O", 0.8094, 0.4525, 0.6655], ["Sc", 0.3456, 0.8341, 0.522], ["O", 0.1294, 0.7006, 0.75], ["Sc", 0.8982, 0.1331, 0.6304], ["O", 0.4752, 0.3044, 0.5059], ["Sc", 0.428, 0.4013, 0.727], ["Sc", 0.8956, 0.3401, 0.6804], ["Sc", 0.9608, 0.6298, 0.6921], ["Sc", 0.6008, 0.6371, 0.3769], ["O", 0.5905, 0.2601, 0.7574], ["O", 0.748, 0.8403, 0.4977], ["O", 0.5388, 0.0662, 0.8199], ["Sc", 0.7139, 0.4427, 0.7442], ["O", 0.0517, 0.308, 0.6491], ["O", 0.1737, 0.7758, 0.4842], ["Sc", 0.0941, 0.2682, 0.7279], ["O", 0.1434, 0.43, 0.7687], ["Sc", 0.2815, 0.4132, 0.3478], ["Sc", 0.2422, 0.869, 0.7054], ["O", 0.3077, 0.2609, 0.3413], ["O", 0.2931, 0.9192, 0.7919], ["O", 0.5643, 0.402, 0.6766], ["Sc", 0.8056, 0.4241, 0.5769], ["O", 0.1485, 0.9728, 0.7214], ["Sc", 0.28, 0.0912, 0.3569], ["Sc", 0.7698, 0.6826, 0.4901], ["Sc", 0.5379, 0.2136, 0.6688], ["O", 0.4726, 0.5086, 0.3246], ["Sc", 0.1225, 0.8125, 0.32], ["O", 0.8647, 0.3044, 0.3507], ["Sc", 0.5416, 0.0417, 0.4381], ["Sc", 0.2213, 0.3689, 0.6023], ["Sc", 0.6529, 0.3755, 0.465], ["O", 0.5603, 0.4408, 0.4136], ["Sc", 0.5819, 0.9471, 0.6756], ["O", 0.6178, 0.2697, 0.5913], ["Sc", 0.8632, 0.026, 0.4658], ["O", 0.0712, 0.7925, 0.6527], ["O", 0.2336, 0.7583, 0.5929], ["Sc", 0.4278, 0.9864, 0.2982], ["O", 0.1264, 0.5788, 0.8485], ["O", 0.6799, 0.0305, 0.4799], ["Sc", 0.1025, 0.9837, 0.8006], ["O", 0.8322, 0.4937, 0.433], ["O", 0.8035, 0.9094, 0.6725], ["O", 0.6983, 0.7739, 0.7774], ["O", 0.1833, 0.9759, 0.5466], ["O", 0.3812, 0.0627, 0.6981], ["Sc", 0.3811, 0.6673, 0.7059], ["O", 0.5892, 0.0353, 0.3579], ["O", 0.108, 0.1609, 0.7939], ["Sc", 0.8414, 0.5792, 0.354], ["O", 0.4435, 0.6136, 0.8847], ["O", 0.2804, 0.1075, 0.8571], ["O", 0.8371, 0.7043, 0.7018], ["O", 0.9029, 0.0623, 0.5547], ["O", 0.1677, 0.2451, 0.537], ["Sc", 0.7717, 0.8768, 0.5827], ["O", 0.496, 0.5857, 0.7183], ["Sc", 0.6531, 0.919, 0.3246], ["O", 0.8491, 0.3408, 0.7645], ["O", 0.9293, 0.7419, 0.3047], ["Sc", 0.3649, 0.1201, 0.5277], ["O", 0.3395, 0.8131, 0.8734], ["O", 0.5557, 0.7731, 0.384], ["O", 0.7043, 0.5022, 0.5361], ["O", 0.6923, 0.4154, 0.3203], ["Sc", 0.4138, 0.1114, 0.7872], ["Sc", 0.6761, 0.137, 0.5578], ["O", 0.43, 0.8488, 0.4438], ["H", 0.0763, 0.0835, 0.2853], ["H", 0.7536, 0.1201, 0.2638], ["H", 0.589, 0.191, 0.2345], ["H", 0.7178, 0.7455, 0.2704], ["H", 0.3532, 0.7569, 0.8971], ["H", 0.4415, 0.5569, 0.9137], ["H", 0.1155, 0.3183, 0.8996], ["H", 0.281, 0.0729, 0.8939]]}, "definitions": "The barrier for holes is the channel's valence edge less the insulator's, and that for electrons is the insulator's conduction edge less the channel's. By our own rule, the glass's valence edge passes over one filled level for every 20 anions, which in oxides usually puts it 0.2 to 0.7 eV under the highest, and with nitrogen can put it further. Its conduction edge passes over up to as many empty levels that are spread over fewer than ten atoms.", "run_times": ["r²SCAN and HSE06 on the channel in our DFT code, 2 runs (3 to 12 atoms): 17 to 235 s each on 16 vCPUs (AMD EPYC, Intel Xeon).", "melt, quench and vibrations of the glass with PET-MAD, 6 runs (105 atoms): 959 to 2,937 s each on 4 vCPUs (AMD EPYC, Intel Xeon).", "r²SCAN relaxation of the glass in our DFT code, 6 runs (105 atoms): 75 to 466 s each on 16 vCPUs (AMD EPYC, Intel Xeon).", "levels of the glass in our DFT code, once with HSE06 and twice with dielectric-dependent PBE0, 6 runs (105 atoms): 253 to 497 s each on 16 vCPUs (AMD EPYC).", "melt and quench of the film with PET-MAD, 16 runs (157 atoms): 1,163 to 3,237 s each on 4 vCPUs (AMD EPYC, Intel Xeon).", "relaxation of the sheet on the film with PET-MAD and D3, 16 runs (193 atoms): 324 to 1,124 s each on 4 vCPUs (AMD EPYC, Intel Xeon).", "r²SCAN+rVV10 relaxation of the stack in our DFT code, 16 runs (193 atoms): 97 to 194 s each on 16 vCPUs (AMD EPYC)."]}